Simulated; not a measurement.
{"formula": "Pd3Cu4Ag", "space_group": "I4/mmm", "property": "Bader charges", "method": {"name": "r²SCAN, with Bader's analysis of the density", "program": "our DFT code", "known_error": "In our tests on over 100 crystals, our DFT code's and VASP's mean charges of an element differed by 0.01 e in the median, and by about 0.3 e at most, in perchlorates, where our DFT code's match a calculation with all the electrons."}, "notes": ["A Bader charge is not an oxidation state: in a salt it's usually smaller, and in an alloy it also counts how the atoms share the space.", "Our own script averages the atoms' charges, and gives any maximum of the density on a bond between two like atoms of a non-metal or metalloid to those atoms.", "Electrons between the atoms, as in an electride, count as an atom's unless the density has a maximum there."], "structure": {"cell": {"a": 4.235, "c": 12.01}, "sites": [["Pd", "2a", 0, 0, 0], ["Pd", "4e", 0, 0, 0.2491], ["Cu", "8g", 0, 0.5, 0.1277], ["Ag", "2b", 0, 0, 0.5]], "relaxed_in": "r²SCAN", "starting_structure": "a calculated one from the Alexandria database"}, "values": {"mean_charges_e": {"Pd": -0.29, "Cu": 0.22, "Ag": -0.02}, "mean_basin_volumes_Å3": {"Pd": 15.9, "Cu": 11.2, "Ag": 15.4}}, "ground_state": {"method": "r²SCAN", "program": "our DFT code", "energy_above_hull_meV_per_atom": 13, "magnetic_order": "none"}, "run_times": {"this_property": ["Our DFT code, r²SCAN single point with Bader charges (8 atoms, 800 k-points): 26 s on 4 vCPUs (AMD EPYC)."]}}